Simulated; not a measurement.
{"formula": "C15H13HgNOS2", "space_group": "Cc", "property": "orbital make-up of the electronic states", "method": {"name": "r²SCAN+rVV10, with Löwdin's projections of the states", "program": "our DFT code", "known_error": "In our tests on 61 crystals, our DFT code and VASP agreed within 0.05 eV on a centre and 1 point on a share nine times in ten, but another choice of orbitals often changes a share by 10 to 60% of itself, and typically moves a centre by 0.1 eV, or by 0.3 for an early metal's d and 0.7 for a metal's p."}, "notes": ["Our DFT code projects the states on free atoms' orbitals, made orthogonal by Löwdin's method, and our own script averages over energy, so counts and shares are approximate.", "A shell's centre is the mean energy of the middle 80% of its filled states, over all its element's atoms, and its marks are the means around their 10% and 90% points. Its count includes its share of the bonds, so a formally empty shell has one too.", "Energies are from the valence-band top, and states are counted down to −12 eV, or −17 for Hg 5d. A shell may have gaps between its marks, so its centre is a mean and needn't be a level. Weight in a distant band can pull a mark far out, and the centre too.", "The shares of the highest filled and the lowest empty state are means over any states that are degenerate with them. Those within 0.3 eV can differ, since a flatter band nearby can outweigh that state.", "The rest of the states lies in shells that aren't named, such as most elements' outer s, or in no orbital, as between the atoms. Most metals' empty p shells aren't projected on, so their neighbours' counts and shares take in part of that weight.", "These states are calculated without spin–orbit coupling, which would split Hg 5d."], "caution": "Some of these results are doubtful; see the notes after them.", "structure": {"cell": {"a": 8.191, "b": 21.312, "c": 8.42, "beta": 102.54}, "sites": [["N", "4a", 0.0004, 0.0234, 0.0042], ["H", "4a", 0.0029, 0.2874, 0.1946], ["H", "4a", 0.0337, 0.2915, 0.6267], ["H", "4a", 0.0592, 0.36, 0.7534], ["H", "4a", 0.1105, 0.0926, 0.1635], ["H", "4a", 0.1664, 0.445, 0.6874], ["H", "4a", 0.1928, 0.3463, 0.6137], ["H", "4a", 0.2473, 0.3466, 0.2437], ["H", "4a", 0.2902, 0.2423, 0.2417], ["H", "4a", 0.2943, 0.2599, 0.8301], ["H", "4a", 0.3669, 0.1524, 0.4275], ["H", "4a", 0.3817, 0.4605, 0.8343], ["H", "4a", 0.3664, 0.3514, 0.01], ["H", "4a", 0.4592, 0.3198, 0.4998], ["Hg", "4a", 0.2035, 0.07, 0.6418], ["C", "4a", 0.0218, 0.0834, 0.0501], ["C", "4a", 0.0372, 0.2475, 0.2749], ["C", "4a", 0.0669, 0.3412, 0.6347], ["C", "4a", 0.106, 0.4782, 0.597], ["C", "4a", 0.1237, 0.1447, 0.4847], ["C", "4a", 0.161, 0.4581, 0.1202], ["C", "4a", 0.1979, 0.2225, 0.3025], ["C", "4a", 0.2414, 0.1717, 0.4074], ["C", "4a", 0.2947, 0.4447, 0.269], ["C", "4a", 0.3213, 0.3823, 0.3175], ["C", "4a", 0.3909, 0.4901, 0.3666], ["C", "4a", 0.4196, 0.2793, 0.8511], ["C", "4a", 0.4365, 0.3678, 0.4587], ["C", "4a", 0.4744, 0.0435, 0.9805], ["C", "4a", 0.4617, 0.3307, 0.9547], ["O", "4a", 0.1026, 0.4134, 0.031], ["S", "4a", 0.3455, 0.0042, 0.3402], ["S", "4a", 0.4163, 0.1221, 0.9742]], "relaxed_in": "r²SCAN+rVV10", "starting_structure": "a measured one from the Crystallography Open Database"}, "values": {"filled_shells": {"N 2p": {"electrons_per_atom": 3.5, "centre_eV": -4.38, "lower_mark_eV": -9.7, "upper_mark_eV": -1.3}, "H 1s": {"electrons_per_atom": 0.7, "centre_eV": -6.21, "lower_mark_eV": -10.0, "upper_mark_eV": -3.4}, "Hg 5d": {"electrons_per_atom": 9.8, "centre_eV": -6.14, "lower_mark_eV": -7.2, "upper_mark_eV": -5.0}, "C 2p": {"electrons_per_atom": 2.8, "centre_eV": -5.23, "lower_mark_eV": -9.7, "upper_mark_eV": -1.6}, "O 2p": {"electrons_per_atom": 4.6, "centre_eV": -3.38, "lower_mark_eV": -6.8, "upper_mark_eV": -0.6}, "S 3p": {"electrons_per_atom": 4.1, "centre_eV": -2.88, "lower_mark_eV": -6.8, "upper_mark_eV": -0.5}}, "shares_within_0.3_eV_of_the_valence_band_top_percent": {"S 3p": 44, "C 2p": 41, "O 2p": 10, "Hg 5d": 1, "N 2p": 1, "H 1s": 1, "the rest": 3}, "shares_within_0.3_eV_of_the_conduction_band_bottom_percent": {"C 2p": 66, "O 2p": 14, "S 3p": 12, "N 2p": 1, "H 1s": 1, "the rest": 6}, "shares_of_the_highest_filled_state_percent": {"S 3p": 45, "C 2p": 40, "O 2p": 9, "N 2p": 1, "Hg 5d": 1, "the rest": 3}, "shares_of_the_lowest_empty_state_percent": {"C 2p": 66, "O 2p": 14, "S 3p": 12, "H 1s": 1, "N 2p": 1, "the rest": 7}}, "ground_state": {"method": "r²SCAN+rVV10", "program": "our DFT code", "energy_above_hull_meV_per_atom": 236, "magnetic_order": "none"}, "notes_on_the_results": {"notes": ["What a shell has below the lowest energy that is counted, as in the 2s bands of N, O and F, is left out, so its count can be short. That limit may run through a band here, so the marks and centres of H 1s may depend on it.", "The remaining notes are on the crystal's structure and ground state.", "Its volume ends 7% smaller than in the measured structure from which it began. The calculation leaves out thermal and zero-point expansion.", "In our tests on crystals of molecules, so narrow a gap in r²SCAN+rVV10 was typically 25 to 40% narrower than HSE06's, which may itself be too narrow."]}, "run_times": {"this_property": ["Our DFT code, r²SCAN+rVV10 single point with density of states (66 atoms, 48 k-points, 448-point k-mesh for the density of states): 7.0 min on 16 vCPUs (Intel Xeon)."]}}